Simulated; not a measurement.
{"formula": "K2CeAcO4", "space_group": "P2/m", "property": "relaxed structure and formation energy", "method": {"name": "r²SCAN+U (U = 1 eV on Ce)", "program": "dft", "known_error": "On oxides and halides of Ce and uranium in our tests, it missed measured formation enthalpies by 0.04 eV per atom on average."}, "notes": ["A learned potential took the relaxation's first steps, and DFT finished it. No distortion of lower symmetry was looked for, except any that an order of spins or orbitals brings, so the crystal may be unstable against one.", "The values with spin–orbit coupling rest on a further run, with no atom moved and the spins started along c. All the others leave it out.", "The hull is built from a list of measured and predicted phases of these elements, in the same method. Most of those were relaxed by a learned potential and then loosely by DFT, which in a few left the potential's cell as it was.", "The energies of the metals with a U, and of O₂, F₂ and Cl₂, each have a shift that is fitted to measured formation enthalpies.", "A label such as K1 counts that element's sites, in the structure's order.", "The formation energy is relative to bcc K, Ce's fitted energy, fcc Ac and O₂'s fitted energy.", "Our list of phases has no other structure of this formula, so none was compared.", "Actinium has no stable isotope, so this crystal is radioactive.", "The electrons with a U may settle in several states, and this is the lowest that a search found in this cell. The moment on Ce is the spin alone, without the orbital moment, which opposes the spin and is usually larger.", "Its gap is called direct or indirect in the zone of the magnetic cell, which is twice as large as the crystal's primitive cell and folds its bands.", "The formation energy isn't corrected for spin–orbit coupling.", "In our tests on UO₂, CeO₂ and CeF₃, the gap in r²SCAN+U was about 1 to 3 eV too narrow (against the measured gaps in Chen and Kaltsoyannis, J. Phys. Chem. C 126, 11426, 2022; Lukens et al., Chemical Science, 2023; and Itoh et al., Journal of Luminescence, 2009).", "r²SCAN+U can choose the wrong magnetic order, or give one to a crystal that really has none."], "caution": "Some of these results are doubtful; see the notes after them.", "structure": {"cell": {"a": 6.513, "b": 3.756, "c": 6.608, "beta": 109.24}, "sites": [["K", "1a", 0, 0, 0], ["K", "1e", 0.5, 0.5, 0], ["Ce", "1f", 0, 0.5, 0.5], ["Ac", "1g", 0.5, 0, 0.5], ["O", "2m", 0.2228, 0, 0.6937], ["O", "2n", 0.2572, 0.5, 0.3041]], "relaxed_in": "r²SCAN+U (U = 1 eV on Ce)", "before_relaxation": {"source": "a calculated one from the Alexandria database", "space_group": "P2/m", "cell": {"a": 6.526, "b": 3.76, "c": 6.695, "beta": 109.08}, "sites": [["K", "1a", 0, 0, 0], ["K", "1e", 0.5, 0.5, 0], ["Ce", "1f", 0, 0.5, 0.5], ["Ac", "1g", 0.5, 0, 0.5], ["O", "2m", 0.2201, 0, 0.6905], ["O", "2n", 0.2557, 0.5, 0.3071]]}}, "values": {"formation_energy_eV_per_atom": -2.904, "energy_above_hull_meV_per_atom": 10, "band_gap_eV": 1.39, "gap_is_direct": true, "least_direct_gap_eV": 1.39, "density_g_per_cm3": 5.54, "volume_Å3_per_atom": 19.08, "magnetic_order": "antiferromagnetic", "kind_of_order_is_decided_in_this_method": false, "net_moment_μB_per_formula_unit": 0.0, "band_gap_with_spin_orbit_eV": 1.36, "dimensions_of_bonding": 3, "is_polar": false, "nearest_neighbours_Å": {"Ce–O": 2.43, "Ac–O": 2.52, "K–O": 2.85}, "neighbours": {"K1": "6 O (2 at 2.85 and 4 at 2.86 Å) [KO₆ octahedron, angles 80 to 100°]", "K2": "6 O (4 at 2.91 and 2 at 2.94 Å) [KO₆ octahedron, angles 80 to 100°]", "Ce": "6 O (2 at 2.43 and 4 at 2.46 Å) [CeO₆ octahedron, angles 80 to 100°]", "Ac": "6 O (4 at 2.52 and 2 at 2.53 Å) [AcO₆ octahedron, angles 80 to 100°]", "O1": "2 Ce at 2.46 Å, 1 Ac at 2.53 Å and 3 K (1 at 2.85 and 2 at 2.91 Å)", "O2": "1 Ce at 2.43 Å, 2 Ac at 2.52 Å and 3 K (2 at 2.86 and 1 at 2.94 Å)"}, "shortest_distances_of_other_pairs_Å": {"K–K": 3.76, "Ce–Ce": 3.76, "Ac–Ac": 3.76, "Ce–Ac": 3.76, "K–Ce": 3.8, "K–Ac": 3.8}, "lowest_mixture_of_other_formulas": [{"formula": "KAcO2", "space_group": "R-3m", "share_of_atoms": 0.5, "formation_energy_eV_per_atom": -2.849, "structure_is_by_analogy": true}, {"formula": "KCeO2", "space_group": "R-3m", "share_of_atoms": 0.5, "formation_energy_eV_per_atom": -2.978, "structure_is_by_analogy": true}], "energy_above_that_mixture_meV_per_atom": 10}, "notes_on_the_results": {"notes": ["The lowest orders that were compared lie within 1 meV per magnetic atom of each other, so in this method the crystal would order only below about 10 K, if at all, unless other pairs of spins couple more strongly.", "Through its 6 O, Ce shares edges with 2 Ce and 4 Ac. Through its 6 O, Ac shares edges with 4 Ce and 2 Ac. That count leaves out K.", "The magnetic order is undecided, since the lowest states are too close to rank with confidence.", "The gap depends on the order: in r²SCAN+U and on the same k-points, another state, with a net moment of 1.0 μB per formula unit, has a gap that is 0.08 eV narrower.", "Occupations of the f shells' natural orbitals, out of 1 for each spin, with U = 1 eV on Ce: Ce, majority 0.98, 0.05, 0.03 × 2, 0.01 × 3 and minority 0.03, 0.02 × 2, 0.01 × 3, 0.00."]}, "run_times": {"relaxation_and_ground_state": ["The learned potential PET-MAD, first guess at the structure, which DFT may not use (8 atoms): 14 s on 4 vCPUs (AMD EPYC).", "r²SCAN+U single point, 17 runs: from 17 s (8 atoms, 48 k-points, light settings) to 2.4 min (8 atoms, 240 k-points, spin-polarised) on 4 vCPUs (Intel Xeon), summing to 12 min.", "r²SCAN+U single point, 2 runs (spin-polarised): 30 s (16 atoms, 120 k-points) and 31 s (8 atoms, 250 k-points) on 16 vCPUs (Intel Xeon).", "r²SCAN+U search for the lowest filling of the orbitals, 2 runs (spin-polarised, light settings): 19 s (16 atoms, 8 k-points) and 32 s (8 atoms, 16 k-points) on 4 vCPUs (Intel Xeon).", "r²SCAN+U relaxation (8 atoms, 54 k-points, spin-polarised, 6 steps): 3.0 min on 4 vCPUs (Intel Xeon).", "r²SCAN+U single point with band energies, 2 runs (16 atoms, 120 k-points, spin-polarised): 35 s (bands at 11 k-points) and 58 s (bands at 91 k-points) on 16 vCPUs (Intel Xeon).", "r²SCAN+U single point with band energies (16 atoms, 24 k-points, bands at 10 k-points, spin-polarised): 80 s on 4 vCPUs (Intel Xeon).", "r²SCAN+U+SOC single point with band energies (16 atoms, 24 k-points, bands at 10 k-points): 2.9 min on 16 vCPUs (Intel Xeon).", "Together these used 2.6 vCPU-hours."]}}